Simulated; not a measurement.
{"what": "The passage of one Li atom through monolayer 1T-TiS₂ with two S vacancies, one in each face and as close as they can be.", "series": ["Metals through monolayer 1T-TiS₂ with two S vacancies, one in each face and as close as they can be (the metal changes)", "Li through openings in monolayer 1T-TiS₂ (the opening changes)", "Li through sheets with two chalcogen vacancies, one in each face and as close as they can be (the sheet changes)"], "method": "Plane-wave PAW DFT in our DFT code, with a smooth cutoff about 360 eV, Gaussian smearing of 0.05 eV, a dipole correction and a search for lower electronic states at each minimum and top. Structures, and every value that names no other method, are from r²SCAN+rVV10 on a shifted 2×2 k-mesh, at its own lattice constant. The values of HSE06+rVV10, rev-vdW-DF2, RPBE are single points at those structures, and not their own minima or saddles. HSE06's rVV10 has our DFT code's own fitted damping. RPBE has no dispersion. Each value under energies includes the change that r²SCAN+rVV10 gave on a shifted 4×4 k-mesh. The periodic cell is neutral, with one guest, and the sheet free-standing, with no substrate, metal film or field. Energies are static, with no zero-point or thermal terms, and with collinear spin and no spin–orbit coupling.", "search": "The learned potential PET-MAD-S 1.6 proposed the structures: it dropped the atom on up to ten spots of each face (or of one, where they're alike) and put it at 16 random places in the sheet, all within 3.2 Å of the defect's middle, and relaxed 3 ways through, of which 1 had its minima relaxed in DFT. The minima and tops given here were then relaxed in r²SCAN+rVV10, with every atom free and the cell fixed, the tops by a climbing elastic band. The atom was also dropped into the widest channel in r²SCAN+rVV10 itself. The path is the lowest over all those hops, which may be joined through copies by symmetry. Hops that looked far lower than the highest weren't climbed. No path was tried on which the atom stays behind in place of one of the sheet's, so a lower route may exist.", "lab_check": "The barriers are unchecked, as we found no measured one for a metal's passage through a known opening. Against related measurements, mostly on supported sheets or bulk crystals, r²SCAN+rVV10 missed two of our marks. Taking a top under the free atom's energy plus 0.3 eV as passable, it gave 4 of 5 reported outcomes (3 of them inferred with DFT's help), but not the only one that was blocked, Au at bilayer silica. For K on graphene it gave a binding 46% (0.46 eV) stronger, and a height just over 7% lower, than those on graphite, against marks of 25% and 7%. It met our marks on 6 bond lengths in graphene's holes (1.2% off on average; 4 are EXAFS fits of N-doped carbon powders) and on adatoms' sites and magnetism (5 of 6 right, but not Co's site).", "known_errors": "The search can miss a lower path or minimum. A second one, with other random starts and twice the effort, moved 5 of 58 random cases' barriers by over 0.1 eV: one down by 0.4 eV (53%), and four up by 8 to 14%. Another learned potential led DFT to a barrier over 0.1 eV lower in 2 of 27 (by 4 to 5%), and to such a deeper minimum in 1 of 28 (by 7% of its binding). Cells about twice as large moved 10 barriers by 0.05 eV on average (1.5% of their mean, but 45% of the smallest), and their binding energies by up to 7%, though the cases that depend most on the k-mesh weren't among them. In 4 cases VASP, on the same structures, differed by up to 0.02 eV in the barrier (at most 8%) and up to 0.13 eV in the binding energy (29% of that one).", "definitions": "A minimum counts if the guest has pulled none of the sheet's atoms from its place and lies within 4.0 Å of the defect's axis, or else only where no other was found. A landing is the lowest such one that an atom dropped from that side relaxed into, which can lie within the sheet, or at which the proposed paths stopped at over 1.9 Å from the middle on that side, if the way from there has the same top. A barrier is the path's top over that landing, so it leaves out the energy to get away again afterwards. The binding energy is the free atom's and the empty sheet's, less that of the deepest minimum that counts, which needn't lie on the path. A height is over the sheet's middle plane, as that lies about the atom. The solid metal is bcc Li.", "empty_sheet": {"cell": "Ti16S30", "unstrained_lattice_constant_A": 3.411, "faces_are_alike": true, "widest_straight_channel_radius_to_the_nuclei_A": 2.22, "cell_moment_muB": {"r²SCAN+rVV10": 4.0, "HSE06+rVV10": 4.0, "rev-vdW-DF2": 3.29, "RPBE": 3.78}, "work_function_of_the_upper_face_eV": 5.61, "about": "This is the lowest form that was found from starts near the plain cut. One whose atoms have hopped to other sites could be lower.", "largest_move_as_the_opening_relaxed_A": 0.51}, "free_atom_moment_muB": {"r²SCAN+rVV10": 1.0, "HSE06+rVV10": 1.0, "rev-vdW-DF2": 1.0, "RPBE": 1.0}, "outcome": "In r²SCAN+rVV10 the cell's moment is 5 μB at the upper landing and 1 at the top, so the barrier assumes that the spin changes freely on the way.", "energies": {"barrier_from_above_eV": {"r²SCAN+rVV10": 1.61, "HSE06+rVV10": 1.51, "rev-vdW-DF2": 1.4, "RPBE": 1.53}, "binding_energy_eV": {"r²SCAN+rVV10": 3.29, "HSE06+rVV10": 3.44, "rev-vdW-DF2": 3.12, "RPBE": 2.91}, "top_over_the_free_atom_eV": {"r²SCAN+rVV10": -1.69, "HSE06+rVV10": -1.94, "rev-vdW-DF2": -1.72, "RPBE": -1.37}, "deepest_minimum_over_the_solid_metal_eV": {"r²SCAN+rVV10": -1.68}, "top_over_the_solid_metal_eV": {"r²SCAN+rVV10": -0.07}, "deepest_minimum_over_an_adatom_on_the_perfect_sheet_eV": {"r²SCAN+rVV10": 0.21, "HSE06+rVV10": -0.16, "rev-vdW-DF2": 0.27, "RPBE": 0.26}, "top_over_an_adatom_on_the_perfect_sheet_eV": {"r²SCAN+rVV10": 1.81, "HSE06+rVV10": 1.34, "rev-vdW-DF2": 1.67, "RPBE": 1.8}}, "agreement": {"barrier_from_above": "The 4 functionals span 0.21 eV (13% of r²SCAN+rVV10's value), and agree on the sign.", "binding_energy": "The 4 functionals span 0.53 eV (16% of r²SCAN+rVV10's value), and agree on the sign.", "top_over_the_free_atom": "The 4 functionals span 0.57 eV (34% of r²SCAN+rVV10's value), and agree on the sign."}, "rates": {"about": "log₁₀ of the passages a second of an atom at the upper landing, by Arrhenius's law with an assumed, and not calculated, attempt frequency of 10¹³ per second. It leaves out getting away on the far side, and the atom's leaving by easier ways.", "at_100_C": {"r²SCAN+rVV10": -8.7, "HSE06+rVV10": -7.4, "rev-vdW-DF2": -5.9, "RPBE": -7.7, "spread_in_decades": 2.8}, "at_400_C": {"r²SCAN+rVV10": 0.9, "HSE06+rVV10": 1.7, "rev-vdW-DF2": 2.5, "RPBE": 1.5, "spread_in_decades": 1.6}}, "landing_from_above": {"height_A": 2.74, "nearest_neighbours_A": {"S": [2.36, 2.39, 2.41]}, "guest_hirshfeld_moment_muB": 0.0, "guest_bader_charge_e": 0.91, "largest_move_of_a_sheet_atom_A": 0.07, "cell_moment_muB": {"r²SCAN+rVV10": 4.99, "HSE06+rVV10": 1.0, "rev-vdW-DF2": 3.75, "RPBE": 4.24}, "about_the_moments": "On so coarse a k-mesh a hybrid can give a sheet with little or no gap a false moment.", "work_function_of_the_upper_face_eV": 4.92}, "top_of_the_path": {"height_A": -0.0, "nearest_neighbours_A": {"S": [2.55, 2.55], "Ti": [2.55, 2.55]}, "guest_hirshfeld_moment_muB": 0.0, "guest_bader_charge_e": 0.87, "largest_move_of_a_sheet_atom_A": 0.33, "cell_moment_muB": {"r²SCAN+rVV10": 1.0, "HSE06+rVV10": 1.0, "rev-vdW-DF2": 2.29, "RPBE": 2.68}, "work_function_of_the_upper_face_eV": 5.59, "energy_of_bending_the_sheet_alone_eV": 0.85}, "path": {"about": "From above to below, in r²SCAN+rVV10, without the finer mesh. Energies count from the landing from above, and the images' include the smearing's entropy.", "steps": [{"minimum_eV": 0.0, "height_A": 2.74, "nearest_neighbours_A": {"S": [2.36, 2.39, 2.41]}}, {"hop": "climbed", "top_eV": 0.66, "images_height_A": [2.74, 2.89, 3.0, 2.87, 2.81, 2.7, 2.87, 2.96, 2.86], "images_eV": [0.0, 0.16, 0.35, 0.5, 0.66, 0.48, 0.37, 0.28, 0.17], "images_cell_moment_muB": [5.0, 5.0, 5.0, 5.0, 1.0, 1.0, 1.0, 1.0, 1.0]}, {"minimum_eV": 0.17, "height_A": 2.86, "nearest_neighbours_A": {"S": [2.44, 2.45, 2.48], "Ti": [2.87]}}, {"hop": "climbed", "top_eV": 1.61, "images_height_A": [2.86, 2.94, 2.35, 1.38, -0.0, -1.38, -2.35, -2.94, -2.86], "images_eV": [0.17, 0.35, 0.55, 1.12, 1.61, 1.13, 0.55, 0.35, 0.17], "images_cell_moment_muB": [1.0, 1.0, 1.0, 1.0, 1.0, 1.0, 1.0, 1.0, 1.0]}, {"minimum_eV": 0.17, "height_A": -2.86, "nearest_neighbours_A": {"S": [2.44, 2.45, 2.48], "Ti": [2.87]}}, {"hop": "a copy of another by symmetry", "top_eV": 0.66, "images_height_A": [-2.86, -2.96, -2.87, -2.7, -2.81, -2.87, -3.0, -2.89, -2.74], "images_eV": [0.17, 0.28, 0.37, 0.48, 0.66, 0.5, 0.35, 0.16, 0.0], "images_cell_moment_muB": [1.0, 1.0, 1.0, 1.0, 1.0, 5.0, 5.0, 5.0, 5.0]}, {"minimum_eV": 0.0, "height_A": -2.74, "nearest_neighbours_A": {"S": [2.36, 2.39, 2.41]}}], "crosses_this_far_from_the_axis_A": 0.0}, "structures": {"about": "Cartesian positions in Å, from r²SCAN+rVV10, of the guest and of 24 of the sheet's atoms about its way.", "cell": [[13.645, 0.0, 0.0], [-6.822, 11.817, 0.0], [0.0, 0.0, 17.0]], "empty": ["Ti -1.10 1.92 0.00", "Ti -2.64 4.57 0.00", "S -0.89 3.58 1.48", "S -2.65 2.56 -1.48", "Ti 2.64 -4.57 0.00", "Ti 1.10 -1.92 0.00", "S 2.65 -2.56 1.48", "S 0.89 -3.58 -1.48", "Ti 2.85 1.65 -0.14", "S 4.23 0.52 1.38", "S 2.38 -0.47 -1.25", "Ti 0.89 4.48 -0.01", "S 2.57 3.41 1.38", "S 0.79 2.30 -1.25", "Ti 4.32 -1.47 -0.01", "S 4.38 2.52 -1.50", "S -4.38 -2.52 1.50", "Ti -4.32 1.47 0.01", "S -2.38 0.47 1.25", "S -4.23 -0.52 -1.38", "Ti -0.89 -4.48 0.01", "Ti -2.85 -1.65 0.14", "S -0.79 -2.30 1.25", "S -2.57 -3.41 -1.38"], "landing_from_above": ["Li -2.61 2.37 2.68", "Ti -1.10 1.93 -0.06", "Ti -2.63 4.58 -0.03", "S -0.89 3.56 1.49", "S -2.65 2.57 -1.51", "Ti 2.64 -4.57 0.00", "Ti 1.11 -1.91 0.01", "S 2.65 -2.56 1.49", "S 0.89 -3.57 -1.47", "Ti 2.86 1.64 -0.16", "S 4.24 0.53 1.38", "S 2.38 -0.47 -1.25", "Ti 0.92 4.50 -0.01", "S 2.57 3.40 1.38", "S 0.81 2.32 -1.27", "Ti 4.33 -1.47 0.00", "S 4.39 2.54 -1.51", "S -4.39 -2.54 1.52", "Ti -4.36 1.46 -0.05", "S -2.36 0.47 1.25", "S -4.21 -0.54 -1.37", "Ti -0.89 -4.47 0.03", "Ti -2.85 -1.69 0.16", "S -0.80 -2.30 1.27", "S -2.58 -3.42 -1.37"], "top_of_the_path": ["Li 0.00 0.00 0.00", "Ti -1.27 2.21 -0.02", "Ti -2.68 4.64 0.00", "S -0.95 3.72 1.58", "S -2.75 2.69 -1.60", "Ti 2.68 -4.65 0.01", "Ti 1.27 -2.21 0.02", "S 2.75 -2.69 1.60", "S 0.95 -3.72 -1.58", "Ti 2.87 1.66 0.01", "S 4.27 0.52 1.47", "S 2.27 -0.48 -1.05", "Ti 0.89 4.53 0.11", "S 2.58 3.44 1.47", "S 0.73 2.21 -1.07", "Ti 4.37 -1.50 0.13", "S 4.32 2.49 -1.44", "S -4.32 -2.49 1.44", "Ti -4.37 1.50 -0.12", "S -2.27 0.48 1.05", "S -4.27 -0.51 -1.47", "Ti -0.89 -4.54 -0.11", "Ti -2.87 -1.65 -0.01", "S -0.73 -2.20 1.07", "S -2.58 -3.44 -1.47"]}, "run_times": ["relaxation with r²SCAN+rVV10 in our DFT code (3 atoms): 6 s on 8 vCPUs (AMD EPYC).", "starting structures, relaxed by the learned potential PET-MAD-S 1.6 (46 atoms): 52 s on 4 vCPUs (AMD EPYC).", "r²SCAN+rVV10 relaxations in our DFT code, with searches for lower electronic states, 21 runs (46 to 47 atoms): 158 to 586 s each on 16 vCPUs (AMD EPYC).", "a search for resting places and paths, by the learned potential PET-MAD-S 1.6 (47 atoms): 154 s on 8 vCPUs (Intel Xeon).", "r²SCAN+rVV10 climbing elastic band in our DFT code, with a search for lower electronic states at its top, 2 runs (47 atoms): 764 to 1,161 s each on 16 vCPUs (AMD EPYC).", "single points in our DFT code, with searches for lower electronic states, by r²SCAN+rVV10, rev-vdW-DF2, RPBE, 4 runs (1 to 47 atoms): 30 to 815 s each on 16 vCPUs (AMD EPYC).", "HSE06+rVV10 single point in our DFT code, started from r²SCAN+rVV10's, with searches for lower electronic states, 4 runs (1 to 47 atoms): 14 to 56 s each on one H200.", "single points in our DFT code, with searches for lower electronic states, by r²SCAN+rVV10 (46 atoms): 246 s on 16 vCPUs (AMD EPYC).", "r²SCAN+rVV10 relaxation of the solid metal in our DFT code (1 atoms): 14 s on 8 vCPUs (AMD EPYC)."]}